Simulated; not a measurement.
{"formula": "Ti3TaC4", "space_group": "Pm-3m", "property": "electron–phonon coupling and superconductivity", "method": {"name": "Harmonic phonons and their coupling to the electrons by linear response in r²SCAN, without spin–orbit coupling, and then the isotropic Eliashberg equations, with an assumed μ* of 0.13, the conventional value (arXiv:cond-mat/9604124), which we take at the phonons' root mean square energy", "program": "dft", "known_error": "In our tests on 39 superconductors it gave 0.3 to 5.5 times the measured transition temperature, and typically 1.3 times, on 20 its λ was typically 1.5 times the value inferred from experiment, and a few metals that hardly superconduct, or don't, got transitions of up to 12 K."}, "notes": ["The mesh of phonons stands for a supercell 13 Å wide. The electrons' smearing of 0.4 eV, with which the phonons were calculated, can hide a weak charge-density wave. For the sums over the Fermi surface, the phonons and their coupling were interpolated onto a much denser mesh.", "Spin–orbit coupling is left out, which may matter with Ta.", "Our own script gets the gap at 0 K, which is Δ and not 2Δ, from the isotropic transition by Mitrović's fit, the coherence length from that gap, and the penetration depth from λ and the plasma energy, as means over directions for a crystal without defects."], "caution": "Some of these results are doubtful; see the notes after them.", "values": {"electron_phonon_coupling_lambda": 0.38, "lambda_by_the_element_that_moves": {"Ti": 0.14, "Ta": 0.07, "C": 0.17}, "three_lowest_branches_share_of_lambda_percent": 21, "most_strongly_coupled_share_of_the_zone_that_gives_half_of_lambda_percent": 33, "superconducting_temperature_K": 0.45, "superconducting_temperature_at_other_mu_star_K": {"0.10": 1.2, "0.16": 0.12}, "superconducting_temperature_anisotropic_K": 0.53, "superconducting_temperature_by_mcmillans_formula_K": 0.55, "superconducting_temperature_by_allen_and_dynes_formula_K": 0.55, "superconducting_gap_meV": 0.068, "london_penetration_depth_nm": 44, "coherence_length_nm": 1600, "sommerfeld_coefficient_with_phonon_enhancement_mJ_per_K2_per_mol_of_formula_units": 5.6, "states_of_both_spins_at_fermi_level_per_eV_per_atom": 0.21, "plasma_energy_eV": 5.3, "root_mean_square_fermi_speed_1e6_m_per_s": 0.72, "coupling_weighted_logarithmic_mean_phonon_energy_meV": 42, "coupling_weighted_root_mean_square_phonon_energy_meV": 54, "lambda_times_mean_square_phonon_energy_meV2": 1100, "phonon_energy_below_which_half_of_lambda_lies_meV": 41, "highest_phonon_energy_meV": 100}, "structure": {"cell": {"a": 4.366}, "sites": [["Ti", "3c", 0, 0.5, 0.5], ["Ta", "1a", 0, 0, 0], ["C", "1b", 0.5, 0.5, 0.5], ["C", "3d", 0.5, 0, 0]], "relaxed_in": "r²SCAN", "starting_structure": "a calculated one, made by putting other elements into a structure from the Materials Project or the Crystallography Open Database and relaxing it with the learned potential PET-OMat"}, "ground_state": {"method": "r²SCAN", "program": "dft", "energy_above_hull_meV_per_atom": 0, "magnetic_order": "none"}, "notes_on_the_results": {"notes": ["The anisotropic transition temperature is from equations that let the gap vary over the Fermi surface, and follow the density of states away from the Fermi level. At a quarter of that temperature, the middle 90% of the states at the Fermi level have gaps of 0.059 to 0.093 meV, a spread of 44% of their mean. With a transition under 1 K, that spread is unsure, and isn't among the values.", "With an eighth of the points on the mesh for the Fermi surface, λ comes out 8% higher, and the transition 0.4 K higher. That is usually mostly the coarser mesh's own error, and no error bar. The full mesh's density of states is within 3% of the converged one. The phonons' own mesh wasn't refined. The phonons were calculated directly at none of the wavevectors that would double the primitive cell, so an instability there could be missed."]}, "run_times": {"this_property": ["r²SCAN single point, 2 runs (8 atoms): 8 s (108 k-points) and 10 s (11×11×11 k-mesh) on 4 vCPUs (AMD EPYC).", "r²SCAN relaxation (8 atoms, 500 k-points, 3 steps): 12 s on 4 vCPUs (AMD EPYC).", "r²SCAN DFPT electron–phonon coupling with its ground state, Boltzmann resistivity and Eliashberg equations (8 atoms, 9×9×9 k-mesh, 3×3×3 q-mesh, 20×20×20 fine k- and q-mesh): 25 min on 60 vCPUs (Intel Xeon).", "Together these used 25 vCPU-hours."]}}